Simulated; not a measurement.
{"formula": "CaGaSn2", "space_group": "I4/mmm", "property": "Mössbauer parameters", "of": {"nucleus": "119Sn"}, "method": {"name": "r²SCAN", "program": "dft", "known_error": "In our tests its isomer shifts missed 27 measured ones by 0.12 mm/s on average, and its splittings were typically a quarter off, and too large for tin(II)."}, "notes": ["The parameters are for atoms at rest. Velocities are for the γ ray of 23.87 keV. The splitting has the sign of eQVzz, for the excited level's tabulated quadrupole moment Q of −132 mb (Stone, IAEA, INDC(NDS)-0833, 2021).", "The isomer shift is against CaSnO₃ or SnO₂, from the density at the nucleus by a straight line that is fitted to the measured shifts of 27 sites. How well it ranks similar crystals hasn't been tested.", "Spin–orbit coupling is left out, which can move the gradients at and beside Sn. In our tests it moved some heavy elements' by next to nothing, and Bi's in Bi₂Se₃ by over half.", "The remaining notes are on the crystal's structure and ground state.", "r²SCAN puts grey tin, the reference for Sn, about 0.1 eV per atom too far below white tin, the metal (against the real difference in Mehl et al., arXiv:2010.07168). So a metal's formation energy can be about 0.1 eV too high for each Sn atom, as our fit to measured intermetallics also finds, with a wide scatter. That changes its energy above the hull only where elemental Sn is a competing phase."], "structure": {"cell": {"a": 4.464, "c": 9.902}, "sites": [["Ca", "2a", 0, 0, 0], ["Ga", "2b", 0, 0, 0.5], ["Sn", "4d", 0, 0.5, 0.25]], "relaxed_in": "r²SCAN", "starting_structure": "a calculated one from the Alexandria database"}, "values": {"sites": {"Sn": {"isomer_shift_mm_per_s": 2.35, "quadrupole_splitting_mm_per_s": 0.81, "Vzz_1e21_V_per_m2": -9.73, "asymmetry": 0, "Vzz_axis": "along c"}}}, "ground_state": {"method": "r²SCAN", "program": "dft", "energy_above_hull_meV_per_atom": 128, "magnetic_order": "none"}, "notes_on_the_results": {"notes": ["By Löwdin's projections, Sn's valence shell holds 1.46 s and 2.59 p electrons, of which the p orbital along the axis of Vzz holds 0.96 electrons, and the two across it 0.81 each on average. These counts move charge from anions to cations, so they compare only between sites with like neighbours, and to about 0.03 electron. In our tests an imbalance of under 0.2 electron followed the gradient poorly. In a few test crystals an s electron was worth about +3.6 mm/s of shift, and a p electron −0.4."]}, "run_times": {"this_property": ["r²SCAN single point with electric field gradients (4 atoms, 10,800 k-points): 14 s on 16 vCPUs (AMD EPYC).", "r²SCAN single point with electric field gradients (4 atoms, 3,888 k-points): 27 s on 4 vCPUs (Intel Xeon).", "r²SCAN single point (4 atoms, 2,025 k-points): 37 s on 4 vCPUs (Intel Xeon).", "Together these used 8.0 vCPU-minutes."]}}